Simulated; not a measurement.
{"series": "Loss of F from MHF2 as a radical, in the gas", "what_changes": "the central atom, M", "about": "These values are gathered from the members' own records, and the series may have further members that aren't given here. A pair of members is compared in the methods that have both. The methods disagree on it if two put it in opposite orders, each by more than any stated margin, and it's otherwise too close to tell if one is within that margin. Signs are counted likewise. A percentage is null where the mean size is within the margin. Agreement between methods doesn't show that they're right.", "quantities": [{"quantity": "the reaction's enthalpy at 298 K, in kJ/mol", "methods_and_checks": ["Single points, in Gaussian bases, on PBE0-D3(BJ) structures, with shared vibrational and spin–orbit terms. CCSD(T) is in a triple-zeta basis, with MP2's correction to quadruple zeta. A member may never have been made. The check that follows covers only the members that are marked as within it. On 36 measured main-group bond enthalpies (nearly all to H, halogens or alkyls, and none of them to Ga or In), ωB97M-V is off by a mean of 10 kJ/mol (3.1%), and passes the marks that were set beforehand."], "members": [{"member": "BHF2", "ωB97M-V": 723.4, "PBE0-D3(BJ)": 702.9, "r²SCAN-D4": 705.0, "ωB97M(2)": 718.3, "CCSD(T)": 719.6}, {"member": "AlHF2", "ωB97M-V": 659.8, "PBE0-D3(BJ)": 631.4, "r²SCAN-D4": 643.7, "ωB97M(2)": 653.7, "CCSD(T)": 661.7}, {"member": "GaHF2", "ωB97M-V": 527.7, "PBE0-D3(BJ)": 515.4, "r²SCAN-D4": 523.8, "ωB97M(2)": 531.5, "CCSD(T)": 536.4}, {"member": "InHF2", "ωB97M-V": 467.6, "PBE0-D3(BJ)": 450.2, "r²SCAN-D4": 459.0, "ωB97M(2)": 465.5, "CCSD(T)": 464.0}], "agreement": {"margin": 4.0, "all methods": {"on_each_member's_sign": {"agree": 4, "disagree": 0}, "on_each_pair's_order": {"agree": 6, "disagree": 0}}, "PBE0-D3(BJ) against ωB97M-V": {"on_each_member's_sign": {"agree": 4, "disagree": 0}, "on_each_pair's_order": {"agree": 6, "disagree": 0}, "mean_difference": -19.7, "mean_absolute_difference_as_percent_of_the_mean_size": 3.3, "mean_absolute_difference_in_changes_between_members_as_percent_of_their_mean_size": 5.7}, "r²SCAN-D4 against ωB97M-V": {"on_each_member's_sign": {"agree": 4, "disagree": 0}, "on_each_pair's_order": {"agree": 6, "disagree": 0}, "mean_difference": -11.8, "mean_absolute_difference_as_percent_of_the_mean_size": 2.0, "mean_absolute_difference_in_changes_between_members_as_percent_of_their_mean_size": 5.7}, "ωB97M(2) against ωB97M-V": {"on_each_member's_sign": {"agree": 4, "disagree": 0}, "on_each_pair's_order": {"agree": 6, "disagree": 0}, "mean_difference": -2.38, "mean_absolute_difference_as_percent_of_the_mean_size": 0.7, "mean_absolute_difference_in_changes_between_members_as_percent_of_their_mean_size": 3.6}, "CCSD(T) against ωB97M-V": {"on_each_member's_sign": {"agree": 4, "disagree": 0}, "on_each_pair's_order": {"agree": 6, "disagree": 0}, "mean_difference": 0.8, "mean_absolute_difference_as_percent_of_the_mean_size": 0.8, "mean_absolute_difference_in_changes_between_members_as_percent_of_their_mean_size": 4.8}}}, {"quantity": "the length of the bond that breaks, in Å", "methods_and_checks": ["Relaxed in PBE0-D3(BJ), in the DFT code. On 33 measured gas-phase bond lengths, PBE0-D3(BJ) is off by a mean of 0.009 Å (0.5%), and passes the marks that were set beforehand."], "members": [{"member": "BHF2", "PBE0-D3(BJ)": 1.313}, {"member": "AlHF2", "PBE0-D3(BJ)": 1.639}, {"member": "GaHF2", "PBE0-D3(BJ)": 1.732}, {"member": "InHF2", "PBE0-D3(BJ)": 1.935}]}]}